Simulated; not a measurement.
{"formula": "AgZrVO5", "space_group": "C2/c", "property": "refractive index and optical absorption", "method": {"name": "r²SCAN by independent particles, moved to HSE06's gap, without excitons, local fields, phonons or spin–orbit coupling", "program": "dft", "known_error": "In our tests on 54 crystals with direct gaps over 1.2 eV, it missed the refractive index measured below the gap by 3% on average, while Abbe numbers were about a quarter too high, and absorption near the edge was often only half the measured."}, "notes": ["The onsets share the error of HSE06's gap. In our tests on 25 oxides of early transition metals to which it gave 2 to 4 eV, HSE06 missed the measured gap, mostly an edge of absorption, by 0.4 eV on average, and was usually too wide.", "The remaining notes are on the crystal's structure and ground state.", "r²SCAN puts Cu's and Ag's filled d levels too high, so such a compound's gap is typically 0.8 to 1.5 eV too narrow, and can close."], "values": {"refractive_index_at_long_wavelengths": 2.09, "electronic_permittivity": 4.37, "refractive_index_at_589_nm": 2.17, "refractive_index_at_589_nm_by_polarisation": {"nearly perpendicular to the bc plane": 2.11, "along b": 2.17, "at 3° from c": 2.22}, "birefringence_at_long_wavelengths": 0.1, "birefringence_at_589_nm": 0.119, "abbe_number": 19, "onset_of_direct_absorption_at_1_per_μm_eV": 3.71, "onset_above_band_gap_eV": 0.25, "onset_of_direct_absorption_at_10_per_μm_eV": 3.81, "direct_absorption_at_589_nm_per_μm": 0, "efficiency_of_an_ideal_solar_cell_0.5_μm_thick_by_direct_absorption_percent": 0.6}, "structure": {"cell": {"a": 7.407, "b": 8.914, "c": 7.714, "beta": 114.99}, "sites": [["Ag", "4e", 0, 0.3217, 0.25], ["Zr", "4a", 0, 0, 0], ["V", "4e", 0, 0.6652, 0.25], ["O", "4e", 0, 0.0725, 0.25], ["O", "8f", 0.0757, 0.2216, 0.6152], ["O", "8f", 0.1931, 0.4466, 0.8966]], "relaxed_in": "r²SCAN", "starting_structure": "a calculated one from the Alexandria database"}, "ground_state": {"method": "r²SCAN", "program": "dft", "energy_above_hull_meV_per_atom": 37, "magnetic_order": "none"}, "notes_on_the_results": {"notes": ["Every transition is moved up by 1.17 eV, which makes the least direct gap 3.56 eV, as in HSE06. The band gap in HSE06 is 3.46 eV, and without phonons nothing is absorbed between the two.", "The transition across r²SCAN's least direct gap, at Γ, is weak: its Kane energy 2|p|²/m is 0.03 eV, as a mean over polarisations. No transition at that point up to 3.0 eV higher has a mean Kane energy of 1 eV.", "The polarisations' onsets lie close together: their spread, from where one reaches 1 per μm to where all do, is 0.03 eV.", "Up to 11 eV, the mean ε₂, smoothed, has peaks of 2.5 at 4.1 eV, 4.8 at 6.4 eV, 5.8 at 7.9 eV and 3.4 at 10.5 eV."]}, "run_times": {"this_property": ["HSE06 single point with band energies (16 atoms, 45 k-points, bands at 7 k-points): 39 s on 16 vCPUs (AMD EPYC).", "r²SCAN single point with independent-particle optics, 2 runs (16 atoms, 100 k-points): 27 s (1 k-point for the optics, 44 empty bands) and 7.1 min (70 empty bands) on 4 vCPUs (AMD EPYC).", "Together these used 41 vCPU-minutes."]}}